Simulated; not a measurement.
{"formula": "HfTiAg", "space_group": "P4/nmm", "property": "magnetic moments under pressure", "method": {"name": "r²SCAN, from cells of slightly less and more volume with the shape and atoms relaxed, at 0 K", "program": "dft", "known_error": "In our tests of r²SCAN on three strongly magnetic metals, the net moment's fall with pressure was within 12% of the measured one in two of them, but three times too small in YFe₂, and in 29 crystals whose d ln m/d ln V was 1 or more, another meta-GGA found no magnetic order in half, and typically differed by a factor of two in the rest."}, "notes": ["The values leave out spin–orbit coupling."], "caution": "The crystal's structure or ground state is in some doubt; see the notes after the results.", "values": {"log_moment_slope_with_log_volume": 9.71, "hydrostatic_bulk_modulus_GPa": 118}, "structure": {"origin_choice": 2, "cell": {"a": 3.471, "c": 9.31}, "sites": [["Hf", "2c", 0.25, 0.25, 0.2506], ["Ti", "2c", 0.25, 0.25, 0.9342], ["Ag", "2c", 0.25, 0.25, 0.5806]], "relaxed_in": "r²SCAN", "starting_structure": "a calculated one from the Alexandria database"}, "ground_state": {"method": "r²SCAN", "program": "dft", "energy_above_hull_meV_per_atom": 30, "magnetic_order": "antiferromagnetic", "kind_of_order_is_decided_in_this_method": false}, "notes_on_the_results": {"notes": ["With 2% less and more volume (steps of 0.02 in ln V), and the shape and atoms relaxed, in the same magnetic order, the pressure changes by +2.47 and −2.25 GPa, which is a bulk modulus of 118 GPa. Each 1% of volume changes a by 0.33% and c by 0.33%.", "The integral of the spin density's size, which is 0.20 μB per atom, changes by −19.75% when squeezed and by +19.10% when stretched, so d ln m/d ln V is 9.71.", "The remaining notes are on the crystal's structure and ground state.", "The magnetic order is undecided, since the lowest states are too close to rank with confidence. Only some starts reach its moments, and DFT often gives such a metal moments that the real one lacks, so this one's may not be real.", "In its magnetic order, a distortion strains the crystal by up to 0.5% and shifts atoms by up to 0.02 Å, which is averaged out in the structure that is given."]}, "run_times": {"this_property": ["r²SCAN relaxation in a fixed cell, 9 runs (12 atoms, 400 k-points, spin-polarised): from 47 s (3 steps) to 2.1 min (4 steps) on 16 vCPUs, summing to 13 min."]}}